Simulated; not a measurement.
{"formula": "SrPt4Tl", "space_group": "F-43m", "property": "relaxed structure and formation energy", "method": {"name": "r²SCAN", "program": "our DFT code", "known_error": "On alloys and other crystals with few anions or none in our tests, it missed measured formation enthalpies by 0.05 eV per atom and volumes by 1.5% on average. Its competing phases and elements may have used any of our builds. Put on one zero, their energies agreed within 0.13 meV per atom in nine of ten, but about one magnetic run in fifty ended in another state."}, "notes": ["A learned potential took the relaxation's first steps, and DFT finished it. No distortion of lower symmetry was looked for, except any that an order of spins or orbitals brings, so the crystal may be unstable against one.", "The values with spin–orbit coupling rest on a further run, with no atom moved. All the others leave it out. In our tests on six compounds, our DFT code and VASP differed by 0.01 eV per atom on average in the coupling's effect on the formation energy.", "The hull is built from a list of measured and predicted phases of these elements, in the same method. Most of those were relaxed by a learned potential and then loosely by DFT, which in a few left the potential's cell as it was.", "In our tests the cohesive energies of 22 transition metals missed by 0.4 eV per atom on average, and a compound carries its elements' errors in proportion.", "Without spin–orbit coupling, which lowers free atoms of Tl, Pb, Bi and Po, the cohesive energy is too high.", "The states at the Fermi level are averaged over about 0.1 eV.", "The formation energy is relative to fcc Sr (ferromagnetic in r²SCAN, unlike the real metal; the moments lower that metal by about 8 meV per Sr atom), fcc Pt and hcp Tl.", "Our list of phases has no other structure of this formula, so none was compared."], "structure": {"cell": {"a": 7.729}, "sites": [["Sr", "4a", 0, 0, 0], ["Pt", "16e", 0.6245, 0.6245, 0.6245], ["Tl", "4c", 0.25, 0.25, 0.25]], "relaxed_in": "r²SCAN", "before_relaxation": {"source": "a calculated one from the Alexandria database", "space_group": "F-43m", "cell": {"a": 7.788}, "sites": [["Sr", "4a", 0, 0, 0], ["Pt", "16e", 0.6245, 0.6245, 0.6245], ["Tl", "4c", 0.25, 0.25, 0.25]]}}, "values": {"formation_energy_eV_per_atom": -0.634, "energy_above_hull_meV_per_atom": 0, "cohesive_energy_eV_per_atom": 5.07, "band_gap_eV": 0.0, "states_at_fermi_level_per_eV_per_atom": 0.29, "unenhanced_sommerfeld_coefficient_mJ_per_K2_per_mol_of_atoms": 0.68, "density_g_per_cm3": 15.43, "volume_Å3_per_atom": 19.23, "magnetic_order": "none", "formation_energy_with_spin_orbit_eV_per_atom": -0.586, "band_gap_with_spin_orbit_eV": 0.0, "states_at_fermi_level_with_spin_orbit_per_eV_per_atom": 0.32, "dimensions_of_bonding": 3, "is_polar": false, "nearest_neighbours_Å": {"Pt–Pt": 2.72, "Pt–Tl": 3.2, "Sr–Pt": 3.21}, "neighbours": {"Sr": "12 Pt at 3.21 Å and 4 Tl at 3.35 Å", "Pt": "6 Pt (3 at 2.72 and 3 at 2.74 Å), 3 Tl at 3.20 Å and 3 Sr at 3.21 Å [icosahedron]", "Tl": "12 Pt at 3.20 Å and 4 Sr at 3.35 Å"}, "lowest_mixture_of_other_formulas": [{"formula": "Sr3Pt8Tl", "space_group": "R3m", "share_of_atoms": 0.5, "formation_energy_eV_per_atom": -0.803, "structure_is_from": "Alexandria"}, {"formula": "SrPt5", "space_group": "P6/mmm", "share_of_atoms": 0.25, "formation_energy_eV_per_atom": -0.601, "structure_is_from": "the Materials Project"}, {"formula": "PtTl", "space_group": "P6_3/mmc", "share_of_atoms": 0.25, "formation_energy_eV_per_atom": -0.188, "structure_is_from": "OQMD"}], "energy_above_that_mixture_meV_per_atom": -35}, "notes_on_the_results": {"notes": ["The relaxed crystal is itself among the listed phases, one from Alexandria.", "No lower state came from starting with parallel spins."]}, "run_times": {"relaxation_and_ground_state": ["The learned potential PET-MAD, first guess at the structure, which DFT may not use (6 atoms): 8 s on 4 vCPUs (Intel Xeon).", "Our DFT code, r²SCAN single point, 5 runs (6 atoms): from 3 s (7×7×7 k-mesh, light settings) to 5 s (7×7×7 k-mesh, spin-polarised, light settings) on 4 vCPUs (AMD EPYC), summing to 22 s.", "Our DFT code, r²SCAN relaxation (6 atoms, 7×7×7 k-mesh, 4 steps): 5 s on 4 vCPUs (AMD EPYC).", "Our DFT code, r²SCAN single point with band energies (6 atoms, 7×7×7 k-mesh, bands at 72 k-points): 6 s on 4 vCPUs (AMD EPYC).", "Our DFT code, r²SCAN single point with density of states (6 atoms, 6×6×6 k-mesh, 12×12×12 k-mesh for the density of states): 6 s on 4 vCPUs (AMD EPYC).", "Our DFT code, r²SCAN+SOC single point with density of states (6 atoms, 6×6×6 k-mesh, 12×12×12 k-mesh for the density of states): 15 s on 16 vCPUs (Intel Xeon).", "Together these used 7.1 vCPU-minutes."]}}